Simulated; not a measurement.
{"formula": "LaMgZn2Ge2", "space_group": "P-3m1", "property": "plasma frequency and Fermi velocity", "method": {"name": "r²SCAN", "program": "The DFT code and BoltzTraP2 26.3.1", "known_error": "In our tests on 28 metals, its plasma frequencies missed the measured ones by 13% in the median and were mostly too high, most of all in the magnets Fe and FeSn, at 1.7 and 2.6 times the measured."}, "notes": ["BoltzTraP2 interpolated the bands from 238 irreducible k-points. The sums over the Fermi surface are at 300 K, without spin–orbit coupling. The plasma frequency is Drude's, unscreened. All electrons are taken to have one mean free path λ, which isn't calculated. Correlations that make electrons heavier are left out."], "structure": {"cell": {"a": 4.407, "c": 7.089}, "sites": [["La", "1a", 0, 0, 0], ["Mg", "1b", 0, 0, 0.5], ["Zn", "2d", "1/3", "2/3", 0.3216], ["Ge", "2d", "1/3", "2/3", 0.7242]], "relaxed_in": "r²SCAN", "starting_structure": "a calculated one from the Alexandria database"}, "values": {"plasma_frequency_eV": 5.23, "rms_fermi_velocity_1e5_m_per_s": 8.6, "resistivity_times_mean_free_path_1e-16_ohm_m2": 16.1, "lowest_plasma_frequency_eV": 3.28, "highest_plasma_frequency_eV": 5.97, "resistivity_times_mean_free_path_along_best_axis_1e-16_ohm_m2": 12.6, "resistivity_times_mean_free_path_along_worst_axis_1e-16_ohm_m2": 36.4}, "ground_state": {"method": "r²SCAN", "program": "dft", "energy_above_hull_meV_per_atom": 60, "magnetic_order": "none"}, "notes_on_the_results": {"notes": ["The plasma frequency is 5.97 eV in the ab plane and 3.28 along c, with a root mean square of 5.23. On their own k-mesh, these sums have 0.28 states per eV and atom at the Fermi level.", "The resistivity times λ is 12.6 × 10⁻¹⁶ Ω m² in the ab plane and 36.4 along c, with a harmonic mean of 16.1."]}, "run_times": {"this_property": ["r²SCAN single point with band energies, 2 runs (6 atoms, 450 k-points): 13 s (bands at 82 k-points) and 16 s (bands at 238 k-points) on 4 vCPUs (AMD EPYC).", "r²SCAN single point with band energies (6 atoms, 450 k-points, bands at 320 k-points): 8 s on 16 vCPUs (AMD EPYC).", "BoltzTraP2, band interpolation and Boltzmann transport, 2 runs (6 atoms, 4 bands): 9 s (82 irreducible k-points) and 13 s (238 irreducible k-points) on 4 vCPUs (AMD EPYC).", "Together these used 5.5 vCPU-minutes."]}}